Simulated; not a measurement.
{"formula": "Cs2NaYSb2", "space_group": "Ibam", "property": "spin–orbit splittings at the band edges", "method": {"name": "r²SCAN with spin–orbit coupling", "program": "dft", "known_error": "In our tests on 11 semiconductors with no atom heavier than tellurium, r²SCAN's split-off energies were typically 5% under the measured ones (in Carrier and Wei, arXiv:cond-mat/0403409), while its gaps are usually too narrow, and its spin splittings have had only one test against measurement (Sakano et al., arXiv:1205.3005)."}, "notes": ["The bands, and so the gap, were made self-consistent with spin–orbit coupling, with no atom moved.", "The crystal has an inversion, which with time reversal keeps every level twofold, so no band's spins are split.", "Coordinates of k are in the reciprocal axes of the conventional cell.", "The remaining notes are on the crystal's structure and ground state.", "The gap in r²SCAN+rVV10 is typically 20 to 30% too narrow, by our tests."], "structure": {"cell": {"a": 7.566, "b": 17.313, "c": 7.56}, "sites": [["Cs", "8j", 0.2158, 0.1799, 0], ["Na", "4a", 0, 0, 0.25], ["Y", "4b", 0.5, 0, 0.25], ["Sb", "8j", 0.2267, 0.4059, 0]], "relaxed_in": "r²SCAN+rVV10", "starting_structure": "a guess, made by putting other elements into another crystal's structure, and relaxing or resizing it with learned potentials"}, "values": {"r²SCAN_gap_without_the_coupling_eV": 1.51, "r²SCAN_gap_with_the_coupling_eV": 1.48, "valence_top_at": "near k = (0.5, 0, 0)", "conduction_bottom_at": "Γ", "valence_spin_splitting_meV": 0, "valence_spin_splitting_coefficient_α_eV_Å": 0, "conduction_spin_splitting_meV": 0, "conduction_spin_splitting_coefficient_α_eV_Å": 0}, "ground_state": {"method": "r²SCAN+rVV10", "program": "dft", "energy_above_hull_meV_per_atom": 0, "magnetic_order": "none"}, "notes_on_the_results": {"notes": ["Without the coupling, neither edge is a threefold level that lies clear of the other bands, so no split-off energy is given."]}, "run_times": {"this_property": ["r²SCAN single point, 2 runs (12 atoms): 6 s (3×3×3 k-mesh) and 8 s (75 k-points) on 4 vCPUs (AMD EPYC).", "r²SCAN single point with band energies (12 atoms, 3×3×3 k-mesh, bands at 45 k-points): 6 s on 16 vCPUs (AMD EPYC).", "r²SCAN single point with band energies (12 atoms, 3×3×3 k-mesh, bands at 20 k-points): 10 s on 4 vCPUs (AMD EPYC).", "r²SCAN+SOC single point with band energies (12 atoms, 3×3×3 k-mesh, with a search for the band edges over many further k-points): 14 s on 16 vCPUs (AMD EPYC).", "Together these used 6.9 vCPU-minutes."]}}